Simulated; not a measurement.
{"formula": "Sr2CuRh3O8", "space_group": "Cm", "property": "relaxed structure and formation energy", "method": {"name": "r²SCAN+U (U = 3 eV on Cu)", "program": "dft", "known_error": "On oxides, oxysalts and halides of mono- and divalent Cu in our tests, each left out of the fit of its elements' energies, it missed measured formation enthalpies by 0.02 eV per atom on average. Its competing phases and elements may have used any of our builds. Put on one zero, their energies agreed within 0.13 meV per atom in nine of ten, but about one magnetic run in fifty ended in another state."}, "notes": ["A learned potential took the relaxation's first steps, and DFT finished it. No distortion of lower symmetry was looked for, except any that an order of spins or orbitals brings, so the crystal may be unstable against one.", "The hull is built from a list of measured and predicted phases of these elements, in the same method. Most of those were relaxed by a learned potential and then loosely by DFT, which in a few left the potential's cell as it was.", "The energies of the metals with a U, and of O₂, F₂ and Cl₂, each have a shift that is fitted to measured formation enthalpies.", "A label such as Sr1 counts that element's sites, in the structure's order.", "The formation energy is relative to fcc Sr (ferromagnetic in r²SCAN, unlike the real metal; the moments lower that metal by about 8 meV per Sr atom), Cu's fitted energy, fcc Rh and O₂'s fitted energy.", "Our list of phases has no other structure of this formula, so none was compared.", "Its gap is called direct or indirect in the zone of the magnetic cell, which is twice as large as the crystal's primitive cell and folds its bands.", "The calculation leaves out spin–orbit coupling, which is strong on Rh, and can change or remove the moments, and with them the order and any gap.", "r²SCAN+U can choose the wrong magnetic order, or give one to a crystal that really has none.", "Where Cu is beyond divalent, the gap and the moments can be false: r²SCAN with a U gave both to LaCuO₃, whose films are paramagnetic metals (Wang et al., arXiv:2504.07369, 2025).", "With a U, an order of the d orbitals can distort a crystal far more than it really does."], "caution": "Some of these results are doubtful; see the notes after them.", "values": {"formation_energy_eV_per_atom": -1.577, "energy_above_hull_meV_per_atom": 83, "band_gap_eV": 0.23, "gap_is_direct": false, "least_direct_gap_eV": 0.29, "density_g_per_cm3": 5.9, "volume_Å3_per_atom": 13.58, "magnetic_order": "antiferromagnetic", "kind_of_order_is_decided_in_this_method": true, "net_moment_μB_per_formula_unit": 0.0, "dimensions_of_bonding": 3, "is_polar": true, "nearest_neighbours_Å": {"Cu–O": 1.91, "Rh–O": 1.99, "Sr–O": 2.34}, "neighbours": {"Sr1": "6 O at 2.39 to 2.52 Å", "Sr2": "6 O (4 at 2.34 to 2.40 and 2 at 3.35 Å) and 1 Cu at 3.33 Å [2 more O at 3.57 to 3.61 Å]", "Cu": "4 O (2 at 1.91, 1 at 1.96 and 1 at 2.33 Å) [CuO₄, with angles of 84, 108, 127 and 142°]", "Rh1": "6 O at 1.99 to 2.06 Å [RhO₆ octahedron, angles 82 to 100°]", "Rh2": "6 O at 2.00 to 2.10 Å [RhO₆ octahedron, angles 77 to 102°]", "O1": "3 Rh (1 at 2.06 and 2 at 2.07 Å) and 1 Sr at 2.40 Å", "O2": "2 Rh at 2.05 Å (103° apart), 1 Cu at 2.33 Å and 2 Sr at 2.38 and 2.47 Å", "O3": "1 Cu at 1.96 Å, 2 Rh at 2.06 Å and 1 Sr at 2.39 Å", "O4": "3 Rh at 2.05 Å", "O5": "1 Cu at 1.91 Å, 2 Rh at 2.03 and 2.10 Å and 2 Sr at 2.52 and 3.35 Å", "O6": "2 Rh at 1.99 and 2.00 Å (100° apart) and 2 Sr at 2.34 and 2.45 Å"}, "shortest_distances_of_other_pairs_Å": {"Cu–Rh": 2.99, "Rh–Rh": 3.06, "Sr–Rh": 3.28, "Sr–Sr": 3.42}, "lowest_mixture_of_other_formulas": [{"formula": "SrRh2O4", "space_group": "Pnma", "share_of_atoms": 0.425, "formation_energy_eV_per_atom": -1.687, "structure_is_by_analogy": true}, {"formula": "Sr4CuRh2O9", "space_group": "C2", "share_of_atoms": 0.286, "formation_energy_eV_per_atom": -2.136, "structure_is_by_analogy": true}, {"formula": "Sr3Rh16O32", "space_group": "P-1", "share_of_atoms": 0.182, "formation_energy_eV_per_atom": -1.347, "structure_is_from": "the Materials Project"}, {"formula": "CuO", "space_group": "C2/c", "share_of_atoms": 0.107, "formation_energy_eV_per_atom": -0.813, "structure_is_from": "the Materials Project"}], "energy_above_that_mixture_meV_per_atom": 83}, "structure": {"cell": {"a": 10.514, "b": 6.36, "c": 7.056, "beta": 126.29}, "sites": [["Sr", "2a", 0, 0, 0], ["Sr", "2a", 0.3567, 0, 0.0883], ["Cu", "2a", 0.5451, 0, 0.6684], ["Rh", "2a", 0.0055, 0, 0.495], ["Rh", "4b", 0.2559, 0.2522, 0.5013], ["O", "2a", 0.2468, 0, 0.6779], ["O", "2a", 0.2802, 0, 0.3446], ["O", "2a", 0.7303, 0, 0.6644], ["O", "2a", 0.7654, 0, 0.3237], ["O", "4b", 0.0018, 0.2166, 0.7023], ["O", "4b", 0.022, 0.2158, 0.3065]], "relaxed_in": "r²SCAN+U (U = 3 eV on Cu)", "before_relaxation": {"source": "a calculated one from the Alexandria database", "space_group": "R3m", "cell": {"a": 6.326, "c": 17.275}, "sites": [["Sr", "3a", 0, 0, 0], ["Sr", "3a", 0, 0, 0.3711], ["Cu", "3a", 0, 0, 0.5688], ["Rh", "9b", 0.1667, 0.8333, 0.8351], ["O", "3a", 0, 0, 0.2284], ["O", "3a", 0, 0, 0.7773], ["O", "9b", 0.1494, 0.8506, 0.1071], ["O", "9b", 0.177, 0.823, 0.5638]]}}, "notes_on_the_results": {"notes": ["The crystal's relaxation began in space group R3m with 14 atoms in the primitive cell, and didn't keep that symmetry.", "Through its 6 O, Sr1 shares a face with 1 Sr, edges with 6 Rh, and corners with 2 Sr (Sr–O–Sr 102°) and 4 Cu. Through its 6 O, Sr2 shares faces with 1 Sr and 1 Rh, and corners with 2 Sr (Sr–O–Sr 102°), 3 Cu and 10 Rh. Through its 4 O, Cu shares edges with 2 Rh, and corners with 7 Sr and 4 Rh. Through its 6 O, Rh1 shares a face with 1 Sr, edges with 2 Sr and 4 Rh, and corners with 2 Sr and 2 Cu. Through its 6 O, Rh2 shares edges with 2 Sr, 1 Cu and 4 Rh, and corners with 4 Sr and 1 Cu.", "Occupations of the d shells' natural orbitals, out of 1 for each spin, with U = 3 eV on Cu: Cu, majority 1.00 × 2, 0.99 × 2, 0.98 and minority 1.00, 0.99 × 2, 0.98, 0.49.", "The electrons with a U may settle in several states, and this is the lowest that a search found in this cell. The orbitals with a U have less symmetry than the starting structure, and the atoms were free to follow.", "The crystal has moments on Rh, which has no U, and in our tests on such compounds so narrow a gap in r²SCAN+U was typically a seventh of HSE06's."]}, "run_times": {"relaxation_and_ground_state": ["The learned potential PET-MAD, first guess at the structure, which DFT may not use (14 atoms): 14 s on 4 vCPUs (Intel Xeon).", "r²SCAN+U single point, 12 runs: from 11 s (14 atoms, 48 k-points) to 33 s (28 atoms, 18 k-points, spin-polarised, light settings) on 4 vCPUs, summing to 4.8 min.", "r²SCAN+U single point, 22 runs: from 13 s (28 atoms, 81 k-points, spin-polarised, light settings) to 97 s (28 atoms, 224 k-points, spin-polarised) on 16 vCPUs, summing to 12 min.", "r²SCAN+U relaxation, 14 runs: from 11 s (14 atoms, 6×6×6 k-mesh, 5 steps) to 4.5 min (28 atoms, 96 k-points, spin-polarised, 13 steps) on 16 vCPUs, summing to 17 min.", "r²SCAN+U single point, 2 runs (28 atoms, 81 k-points, spin-polarised, light settings): 41 to 54 s each on 16 vCPUs.", "r²SCAN+U single point, 2 runs (14 atoms, spin-polarised, light settings): 44 s (162 k-points) and 54 s (200 k-points) on 4 vCPUs (Intel Xeon).", "r²SCAN+U search for the lowest filling of the orbitals, 2 runs (28 atoms, 8 k-points, spin-polarised, light settings): 55 s to 2.7 min each on 4 vCPUs (Intel Xeon).", "r²SCAN+U single point with band energies, 3 runs (28 atoms, 108 k-points, spin-polarised): from 48 s (bands at 10 k-points) to 95 s (bands at 130 k-points) on 16 vCPUs, summing to 3.5 min.", "Together these used 9.7 vCPU-hours."]}}